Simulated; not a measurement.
{"property": "how strain changes a hop's barrier", "host": "bixbyite Sc2O3", "formula": "Sc2O3", "defect": "an interstitial C", "symbol": "C_i", "method": "Plane-wave PAW DFT, in a supercell of 160 sites with one k-point away from Γ, Gaussian smearing of 0.01 eV and no symmetry, at 0 K and without vibrations, dispersion or spin–orbit coupling. The starts are the lowest form and the highest saddle of the lowest path for long-range travel that a search with elastic bands had found in r²SCAN, without strain and with an older build. r²SCAN relaxed the atoms to 0.005 eV/Å without strain, and to 0.01 at each strain of the series. The saddle, to twice those forces, came from a minimum-mode search that tested its curvature and order once but not its ends, and was mostly followed by relaxations across that mode and our own Newton steps along it. HSE06 and PBEsol each moved the atoms again, without strain. Each method has its own lattice and elastic constants, and its cutoff's middle is 570 eV in r²SCAN, 510 eV in HSE06 and 510 eV in PBEsol. Each relaxed cell was searched for lower electronic states. A strained one starts from the unstrained structure and magnetic order, so another form may come lower under strain. Dipoles come from the stress less the perfect supercell's, averaged over the defect's own symmetry. Charged formation energies have Kumagai and Oba's correction, with r²SCAN's static permittivity and its slope in the strain. Their dipoles take the band edge's own slope, in place of the program's estimated offset. A barrier is a plain difference of energies.", "known_error": "This kind missed its check against measurements. The main methods missed five measured migration volumes, all small, by 93% of their mean size on average. Only one was in a host with a gap, germanium, where r²SCAN has the right sign but over twice the size. No saddle's anisotropy was checked. A migration volume can depend on the supercell's size, mostly in oxides and Ge. In r²SCAN a larger supercell changed 13 of 77 migration volumes by over 10% and 0.5 Å³, with a median of 19% among those. Ten of them were among the 32 in oxides, and two among the five in Ge.", "definitions": "Strain and stress are positive in tension. The conventional cell's a lies along x and its b in the plane of x and y, and tensors are listed as xx, yy, zz, yz, xz and xy. The elastic dipole is minus the formation energy's slope in the strain, with the atoms' chemical potentials fixed. The relaxation volume is that energy's slope in the pressure, where 1 Å³ is 6.24 meV/GPa. It's the crystal's change of volume at a fixed number of sites. An atom's listed neighbours are only its nearest, and may leave out bonds that are over about a tenth longer. A charged defect's values depend on where its electrons go, and have the Fermi level tied to the valence band's top unless they name the conduction band. Where a strain splits either edge, dipoles and slopes take its mean. The barrier is the saddle's energy over the lowest form's, which needn't lie beside it, and leaves out the defect's formation. The migration dipole is the saddle's less the mean over the lowest form's orientations, and a positive migration volume means that pressure raises the barrier. Under biaxial strain the crystal is a film on the named plane with a free face, and under uniaxial stress a bar along the named direction with free sides, both by linear elasticity. Slopes are for the printed orientation under each equivalent plane or direction. The series takes at each sign the one that lowers the energy most, as if the defect could turn, and does so for the form and the saddle separately, so it gives the easiest copy of this hop, which needn't be enough for long-range travel. The barrier's slopes hold only while a strain splits the lowest form's orientations by less than kT.", "notes": ["Another saddle on the path lay within 0.15 eV of this one, and could become the highest under strain.", "Another form lay within 0.15 eV of the lowest, and could fall below it under strain.", "This charge needn't be the stable one at a given Fermi level."], "host_crystal": {"space_group": "Ia-3", "a_b_c_Å": {"r²SCAN": [9.834, 9.834, 9.834], "HSE06": [9.825, 9.825, 9.825], "PBEsol": [9.788, 9.788, 9.788]}, "volume_per_atom_Å3": {"r²SCAN": 11.89, "HSE06": 11.85, "PBEsol": 11.72}, "bulk_modulus_GPa": {"r²SCAN": 182, "HSE06": 182, "PBEsol": 179}, "elastic_constants_in_r²SCAN_GPa": {"C11": 288, "C12": 129, "C44": 93}, "band_gap_eV": {"r²SCAN": 4.44, "HSE06": 5.71, "PBEsol": 3.86}, "gap_under_pressure_meV_per_GPa": {"r²SCAN": 8.3, "HSE06": 8.1, "PBEsol": 6.1}}, "lowest_form": {"charge": 4, "net_spin_μB": 0, "structure_in_r²SCAN": {"point_group_within_0.1_Å": "1", "in_words": "One C lies between the sites, with 3 O at 1.27 to 1.29 Å. The host's other largest moves are O by 0.87 Å, Sc by 0.40 Å, Sc by 0.36 Å and O by 0.36 Å.", "nearest_atoms_Å": ["C 0.00 0.00 0.00", "O 0.64 -0.94 0.57", "O 0.44 0.51 -1.10", "O -1.05 0.51 0.54", "Sc -0.38 2.46 -0.36", "Sc -0.51 -0.85 2.45"]}, "Bader_charges_and_volumes_in_r²SCAN": "C +2.35 e and 2.7 Å³; the perfect host's O -1.40 e and 14.1 Å³; the perfect host's Sc +2.10 e and 8.6 Å³", "elastic_dipole_eV": {"r²SCAN": [20.0, 19.4, 18.7, -1.7, -1.4, -2.9], "HSE06": [20.4, 19.7, 19.0, -1.8, -1.7, -2.8], "PBEsol": [19.7, 19.3, 18.5, -1.7, -1.4, -2.7]}, "relaxation_volume_Å3": {"r²SCAN": 17.0, "HSE06": 17.3, "PBEsol": 17.1}, "relaxation_volume_with_the_Fermi_level_at_the_conduction_band_Å3": {"r²SCAN": 22.3, "HSE06": 22.5, "PBEsol": 21.0}}, "saddle": {"charge": 4, "net_spin_μB": 0, "structure_in_r²SCAN": {"point_group_within_0.1_Å": "1", "in_words": "One C lies between the sites, with 3 O at 1.31 to 1.36 Å. One O lies between the sites, with 1 C at 1.31 Å and 2 Sc at 2.09 to 2.16 Å. A site of O, which in the perfect crystal has 4 neighbours at a mean 2.12 Å, is empty, with 4 Sc at 2.31 to 2.37 Å from its middle. The host's other largest moves are O by 0.72 Å, Sc by 0.64 Å, O by 0.57 Å and O by 0.33 Å.", "nearest_atoms_Å": ["O 0.26 -0.06 0.31", "C -0.40 -1.02 -0.30", "O -1.68 -1.09 0.06", "O -0.06 -1.08 -1.62", "O 0.02 -2.72 0.19", "Sc 1.93 -0.06 -0.96", "Sc -1.25 0.36 1.78", "Sc -1.29 2.60 -1.00", "Sc 1.39 2.53 1.26", "Sc -1.51 -2.86 -1.29"]}, "Bader_charges_and_volumes_in_r²SCAN": "C +2.10 e and 2.7 Å³; O -1.32 e and 12.5 Å³", "elastic_dipole_eV": {"r²SCAN": [21.2, 12.7, 20.2, 4.4, -1.0, 1.7], "HSE06": [21.8, 13.1, 20.7, 4.7, -0.9, 1.8], "PBEsol": [20.8, 12.6, 19.7, 4.1, -1.0, 1.7]}, "relaxation_volume_Å3": {"r²SCAN": 15.8, "HSE06": 16.3, "PBEsol": 15.8}, "relaxation_volume_with_the_Fermi_level_at_the_conduction_band_Å3": {"r²SCAN": 21.1, "HSE06": 21.5, "PBEsol": 19.7}}, "hop": {"largest_moves_between_its_ends": "O by (0.1, -1.0, 0.1) Å, O by (-0.2, 0.8, -0.5) Å and C by (-0.1, 0.8, -0.4) Å", "barrier_eV": {"r²SCAN": 1.94, "HSE06": 1.94, "PBEsol": 1.72}, "migration_dipole_eV": {"r²SCAN": [1.9, -6.6, 1.0, 4.4, -1.0, 1.7], "HSE06": [2.3, -6.4, 1.2, 4.7, -0.9, 1.8], "PBEsol": [1.8, -6.4, 0.7, 4.1, -1.0, 1.7]}, "migration_volume_Å3": {"r²SCAN": -1.1, "HSE06": -0.9, "PBEsol": -1.2}, "slopes_of_the_barrier": {"meV_per_%_of_biaxial_strain": {"(0 0 1)": {"r²SCAN": 55, "HSE06": 52, "PBEsol": 53}, "(0 1 0)": {"r²SCAN": -88, "HSE06": -91, "PBEsol": -84}, "(1 0 0)": {"r²SCAN": 74, "HSE06": 72, "PBEsol": 74}}, "meV_per_%_of_strain_under_uniaxial_stress": {"[1 1 0]": {"r²SCAN": 0, "HSE06": -3, "PBEsol": 0}, "[1 -1 0]": {"r²SCAN": 42, "HSE06": 42, "PBEsol": 41}, "[1 0 -1]": {"r²SCAN": -46, "HSE06": -46, "PBEsol": -45}, "[1 0 1]": {"r²SCAN": -21, "HSE06": -23, "PBEsol": -19}, "[0 1 -1]": {"r²SCAN": 82, "HSE06": 86, "PBEsol": 78}, "[0 1 1]": {"r²SCAN": -26, "HSE06": -31, "PBEsol": -23}}}, "classical_rates_with_an_assumed_prefactor_of_1e13_per_s": {"at_400_°C": {"log10_of_hops_per_s": {"r²SCAN": -1.5, "HSE06": -1.5, "PBEsol": 0.1}, "factor_at_1_GPa_of_pressure": {"r²SCAN": 1.1, "HSE06": 1.1, "PBEsol": 1.1}, "range_of_the_methods_in_decades": 1.7}}}, "agreement_of_the_methods": "Each of the defect's volumes and slopes has 3 methods. Of the 13 that aren't close to zero, they agree on every sign, and their range is a median 7% of the largest size.", "series_in_r²SCAN": {"hydrostatic_pressure": {"volume_change_%": [-1.5, 0.0, 1.5], "pressure_GPa": [2.83, 0.0, -2.64], "lowest_form": {"mean_distance_from_C_to_its_3_nearest_O_Å": [1.281, 1.281, 1.282]}, "saddle": {"mean_distance_from_C_to_its_3_nearest_O_Å": [1.338, 1.338, 1.338]}, "barrier_eV": [1.919, 1.943, 1.956]}, "biaxial_strain_on_(0 0 1)_unless_another_is_named": {"strain_%": [-2.0, -1.0, 0.0, 1.0, 2.0], "stress_GPa": [-6.42, -3.11, 0.0, 2.92, 5.64], "volume_change_per_unit_strain": 1.1, "lowest_form": {"plane": ["(1 0 0)", "(1 0 0)", null, "(0 0 1)", "(0 0 1)"], "mean_distance_from_C_to_its_3_nearest_O_Å": [1.28, 1.281, 1.281, 1.282, 1.282]}, "saddle": {"plane": ["(1 0 0)", "(1 0 0)", null, "(0 1 0)", "(0 1 0)"], "mean_distance_from_C_to_its_3_nearest_O_Å": [1.337, 1.337, 1.338, 1.339, 1.339]}, "barrier_eV": [1.78, 1.872, 1.943, 1.858, 1.757]}, "uniaxial_stress_along_[1 1 0]_unless_another_is_named": {"strain_%": [-1.0, 0.0, 1.0], "stress_GPa": [-2.34, 0.0, 2.25], "volume_change_per_unit_strain": 0.42, "lowest_form": {"direction": ["[1 1 0]", null, "[1 -1 0]"], "mean_distance_from_C_to_its_3_nearest_O_Å": [1.281, 1.281, 1.281]}, "saddle": {"direction": ["[0 1 -1]", null, "[1 0 -1]"], "mean_distance_from_C_to_its_3_nearest_O_Å": [1.338, 1.338, 1.338]}, "barrier_eV": [1.888, 1.943, 1.934]}}, "run_times": ["r²SCAN relaxation and search for lower states of the perfect supercell, in the DFT code (160 atoms): 311 s on 8 vCPUs (AMD EPYC).", "r²SCAN relaxation and search for lower states, in the DFT code (161 atoms): 1,771 s on 8 vCPUs (Intel Xeon).", "r²SCAN relaxations and searches for lower states under strain of the perfect supercell, in the DFT code, 8 runs (160 atoms): 413 to 1,122 s each on 8 vCPUs (AMD EPYC).", "r²SCAN relaxations and searches for lower states under strain, in the DFT code (161 atoms): 2,060 s on 8 vCPUs (Intel Xeon).", "r²SCAN saddle search and search for lower states, in the DFT code (161 atoms): 7,570 s on 8 vCPUs (Intel Xeon).", "r²SCAN saddle searches and searches for lower states under strain, in the DFT code (161 atoms): 4,472 s on 8 vCPUs (Intel Xeon).", "HSE06 relaxation and search for lower states of the perfect supercell, in the DFT code (160 atoms): 33 s on one H200.", "HSE06 relaxation and search for lower states, in the DFT code (161 atoms): 42 s on one H100.", "HSE06 saddle search and search for lower states, in the DFT code (161 atoms): 159 s on one H100.", "PBEsol relaxation and search for lower states of the perfect supercell, in the DFT code (160 atoms): 114 s on 8 vCPUs (AMD EPYC).", "PBEsol relaxation and search for lower states, in the DFT code (161 atoms): 121 s on 8 vCPUs (AMD EPYC).", "PBEsol saddle search and search for lower states, in the DFT code (161 atoms): 176 s on 8 vCPUs (AMD EPYC)."]}